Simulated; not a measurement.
{"formula": "Cs2Pr2NpSe6", "space_group": "C2/m", "property": "effective masses", "method": {"name": "r²SCAN+rVV10 without spin–orbit coupling or phonons, as the bare bands' conductivity masses, averaged over each edge's carriers at 300 K", "program": "Our DFT code and BoltzTraP2 26.3.1 (and our DFT code for the ground state's spin–orbit coupling)"}, "notes": ["A carrier's mass is the harmonic mean over directions.", "The distance to the next band is the least at one k-point, among the states within 0.1 eV of the edge.", "The masses are averaged over magnetic domains.", "Real 4f levels, which are left out, can lie within the gap, and then take the place of a band edge.", "The moments are held in their order, which a real crystal may have lost at 300 K. Another order, even of nearly the same energy, can halve or double a heavy mass.", "Values are capped at 50 mₑ. A heavier mass is only rough, and the interpolation's noise can make it far too light.", "In reality an actinide's 5f bands are much changed by spin–orbit coupling and by correlation, which are left out, so the figures for any edge that is made of them are only a rough guide.", "The remaining notes are on the crystal's structure and ground state.", "Pr is calculated as trivalent, with its 4f electrons held in the core, so their moment and levels are left out. Its PAW file is pslibrary's, regenerated with an added f projector that was set by agreement with VASP.", "A partly filled 5f shell has several states in r²SCAN, and a calculation can end in one that is up to 0.1 eV per atom above the lowest, with another gap and another ranking of the magnetic orders.", "The ground state's moments on neptunium are the spins alone, without the orbital moments that spin–orbit coupling brings. The real moments on neptunium, and their order, may be quite different, or they may vanish.", "r²SCAN puts the filled 5f levels of neptunium too high and the empty ones too low, so the real gap may be much wider than r²SCAN's.", "With spin–orbit coupling a gap in r²SCAN+rVV10 is usually too narrow, so it needn't be nearer the real one than the gap without.", "r²SCAN+rVV10 can choose the wrong magnetic order, or give one to a crystal that really has none."], "caution": "Some of these results are doubtful; see the notes after them.", "structure": {"cell": {"a": 7.436, "b": 12.817, "c": 8.838, "beta": 106.79}, "sites": [["Cs", "4g", 0, 0.1711, 0], ["Pr", "4h", 0, 0.3336, 0.5], ["Np", "2c", 0, 0, 0.5], ["Se", "4i", 0.2529, 0, 0.313], ["Se", "8j", 0.2239, 0.1593, 0.6876]], "relaxed_in": "r²SCAN+rVV10", "starting_structure": "a calculated one from the Alexandria database"}, "values": {"electron_mass_mₑ": 5.7, "electron_masses_by_direction_mₑ": {"along a": 3.4, "along b": 4.3, "normal to the ab plane": "over 50"}, "electron_density_of_states_mass_mₑ": 7.0, "effective_density_of_conduction_states_at_300_K_per_cm3": 4.7e+20, "distance_to_the_next_conduction_band_of_its_spin_eV": 0.0, "hole_mass_mₑ": 4.2, "hole_masses_by_direction_mₑ": {"along b": 1.9, "along a": 5.4, "normal to the ab plane": "over 50"}, "hole_density_of_states_mass_mₑ": 5.7, "effective_density_of_valence_states_at_300_K_per_cm3": 3.4e+20, "distance_to_the_next_valence_band_of_its_spin_eV": 0.02}, "ground_state": {"method": "r²SCAN+rVV10", "program": "Our DFT code, and our DFT code for spin–orbit coupling", "energy_above_hull_meV_per_atom": 15, "magnetic_order_without_4f_moments": "antiferromagnetic"}, "notes_on_the_results": {"notes": ["Electrons: 3.38 mₑ along a, 4.33 along b and 280 normal to the ab plane, with a harmonic mean of 5.66. Their density-of-states mass, with all bands and valleys, is 7.04 mₑ. At the edge's own wavevector, the next band of its spin lies 0.05 eV higher. Among the states within 0.1 eV of the edge, that vertical distance falls to zero.", "Holes: 1.94 mₑ along b, 5.43 along a and over 140 normal to the ab plane, with a harmonic mean of 4.24. Their density-of-states mass, with all bands and valleys, is 5.67 mₑ. At the edge's own wavevector, the next band of its spin lies 0.10 eV lower. Among the states within 0.1 eV of the edge, that vertical distance falls to about 0.02 eV.", "The gap of these bands, 1.40 eV, is well under HSE06's, 2.44, so their edges may be other states than the real ones, or have other shapes.", "The magnetic cell is twice as large as the crystal's primitive cell. That folds the bands, so the next band can be the same one, brought from another wavevector.", "The remaining notes are on the crystal's structure and ground state.", "The earlier builds can't add it with PAW files that hold 4f electrons in the core. The runs started from the ground state's moments, but not from its filling of the f orbitals, and may have ended in another. The two runs' gaps are 1.31 eV with the coupling and 1.48 eV without it, and the gap that is given adds that change to the ground state's own. The run with the coupling was started afresh, and also from the state without it. The starts ended within 0.1 meV per atom of each other, and the first is given."], "on_the_method": {"known_error": "We have no test on magnets or on bands as narrow as its electrons' and holes', whose masses depend strongly on the functional, and whose real carriers often hop as small polarons."}}, "run_times": {"this_property": ["Our DFT code, r²SCAN+rVV10 single point with band energies, 5 runs (22 atoms, 48 k-points, spin-polarised): from 5.2 min (bands at 267 k-points) to 11 min (bands at 320 k-points) on 16 vCPUs, summing to 41 min.", "BoltzTraP2, band interpolation and Boltzmann transport (22 atoms, 20 bands, 557 irreducible k-points): 6 s on 4 vCPUs (Intel Xeon).", "Together these used 11 vCPU-hours."]}}